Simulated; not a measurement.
{"formula": "C10H6CoN6NaO8", "space_group": "P-1", "property": "refractive index and optical absorption", "method": {"name": "r²SCAN+rVV10 by independent particles, moved to HSE06's gap, without excitons, local fields, phonons or spin–orbit coupling", "program": "dft"}, "notes": ["The onsets share the error of HSE06's gap. In our tests on eight compounds of Cr, Fe, Co or Ni without moments, HSE06's gap was always wider than the measured one, by 0.5 to 2.3 eV, about as much as it lay above plain r²SCAN's.", "The remaining notes are on the crystal's structure and ground state.", "The gap in r²SCAN+rVV10 is typically 20 to 30% too narrow, by our tests."], "caution": "Some of these results are doubtful; see the notes after them.", "structure": {"cell": {"a": 6.057, "b": 7.029, "c": 8.81, "alpha": 98.58, "beta": 100.79, "gamma": 112.69}, "sites": [["Na", "1a", 0, 0, 0], ["Co", "1f", 0.5, 0, 0.5], ["C", "2i", 0.0483, 0.6124, 0.3449], ["C", "2i", 0.0748, 0.5786, 0.7719], ["C", "2i", 0.2644, 0.4943, 0.1322], ["C", "2i", 0.3573, 0.1494, 0.7434], ["C", "2i", 0.3896, 0.6863, 0.2446], ["O", "2i", 0.2456, 0.1708, 0.8433], ["O", "2i", 0.2751, 0.9884, 0.6235], ["O", "2i", 0.3084, 0.2857, 0.4319], ["O", "2i", 0.3429, 0.107, 0.2247], ["N", "2i", 0.033, 0.3605, 0.1242], ["N", "2i", 0.2811, 0.7402, 0.3525], ["N", "2i", 0.3655, 0.1501, 0.3702], ["H", "2i", 0.0364, 0.3364, 0.569], ["H", "2i", 0.2643, 0.6852, 0.7795], ["H", "2i", 0.3509, 0.4457, 0.0464]], "relaxed_in": "r²SCAN+rVV10", "starting_structure": "a measured one from the Crystallography Open Database"}, "values": {"refractive_index_at_long_wavelengths": 1.87, "electronic_permittivity": 3.49, "refractive_index_at_589_nm": 1.94, "refractive_index_at_589_nm_by_polarisation": {"at 41° from b": 1.75, "at 44° from a": 1.93, "at 42° from c": 2.11}, "birefringence_at_long_wavelengths": 0.35, "birefringence_at_589_nm": 0.364, "abbe_number": 16, "onset_of_direct_absorption_at_1_per_μm_eV": 3.82, "onset_above_band_gap_eV": 0.1, "onset_of_direct_absorption_at_10_per_μm_eV": 3.94, "direct_absorption_at_589_nm_per_μm": 0, "efficiency_of_an_ideal_solar_cell_0.5_μm_thick_by_direct_absorption_percent": 0.3}, "ground_state": {"method": "r²SCAN+rVV10", "program": "dft", "energy_above_hull_meV_per_atom": 346, "magnetic_order": "none"}, "notes_on_the_results": {"notes": ["The shift to HSE06's gap, of 1.13 eV, is probably set by d or f levels. It would then be false for the other transitions, and this spectrum far from the real one.", "Every transition is moved up by 1.13 eV, which makes the least direct gap 3.76 eV, as in HSE06. The band gap in HSE06 is 3.72 eV, and without phonons nothing is absorbed between the two.", "The transition across r²SCAN+rVV10's least direct gap, at Γ, is forbidden or nearly so: its Kane energy 2|p|²/m is under 0.01 eV. The first transition at that point whose mean Kane energy is 1 eV or more lies 0.71 eV higher.", "Some polarisation reaches 1 per μm at 3.78 eV, and at 3.91 eV all of them do, a spread of 0.14 eV. The first polarisation lies at 55° from a and the last at 35° from b, 69° apart.", "Up to 11 eV, the mean ε₂, smoothed, has 7 peaks, of which the lowest in energy and the most prominent are 0.83 at 4.0 eV, 6.2 at 4.6 eV, 4.8 at 5.3 eV and 2.7 at 8.3 eV.", "If this gap lies between the filled and the empty d levels of Co, HSE06 may overstate it, since in pyrite it sets such levels over 1 eV farther apart than GW does (Zhang and Jiang, 2021, Front. Chem. 9, 747972). The onsets would then be too high, and the index too low."], "on_the_method": {"known_error": "In our test on pyrite, in which so large a shift was set by d levels, this method put the edge of absorption over 1 eV too high."}}, "run_times": {"this_property": ["HSE06 single point with band energies (32 atoms, 40 k-points, bands at 6 k-points): 49 s on 16 vCPUs (AMD EPYC).", "r²SCAN+rVV10 single point with independent-particle optics, 2 runs (32 atoms, 60 k-points): 20 s (1 k-point for the optics, 51 empty bands) and 3.8 min (85 empty bands) on 16 vCPUs (AMD EPYC).", "Together these used 79 vCPU-minutes."]}}